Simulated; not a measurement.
{"material": "Pnma GeSe(100) on Fm-3m Li₃Sb(110)", "family": "junctions of semiconductors and insulators", "design": {"substrate": "Li3Sb", "film": "GeSe", "fit": 1}, "method": "One abrupt interface between two stoichiometric slabs in vacuum, at 0 K, with the film strained to the substrate. Indices are on the axes of each space group's standard setting. Each crystal was relaxed beforehand in r²SCAN+rVV10 in VASP. The learned potential PET-MAD ranked its faces and endings, and with D3 chose the arrangement, and but for magnetic metals and some other magnets set the film's thinning and inner displacements and each slab's far face, which DFT holds as they are. r²SCAN+rVV10 in our DFT code (PAW, 480 eV, dipole correction) relaxed up to 6 Å on each side of the interface, and the same atoms of each slab alone, for up to three pairs of endings. The values are those of the pair with the highest work of separation less the cost of its two cuts, which is the potential's less what the bare slabs gain in DFT. Band edges are those of the unstrained bulk crystals in HSE06, plus any spin–orbit shift from r²SCAN in VASP, lined up by the atoms' potentials in each slab's middle, and followed to the interface along any field there.", "check_against_measurements": {"summary": "The valence offsets were compared with published measurements on 103 pairs, whatever face was measured, and the conduction offsets on 40, many of them derived from measured gaps. They were 0.91 and 0.93 eV off (root mean square). Half of the valence offsets were within 0.38 eV, but 19 missed by over 1 eV, and the worst by 3.9 eV. Sorted afterwards, those with a face that is said to be made neutral by a partly filled plane, or with a warning of a field, did no better than predicting no change, and those with a gap of over 6 eV were about 1.2 eV off. The work and the dipole are unchecked. About a fifth of the library was added after this comparison: most of its magnets, ordered alloys and semimetals, every crystal of over 24 atoms, and those with Pr, Nd or a noble gas.", "properties": {"valence offset": {"bar": "missed, with a mean error in a change of 0.92 eV, against a bar of 0.35 and 1.76 for predicting no change", "least_change_taken_as_resolved": "0.95 eV"}, "conduction offset": {"bar": "missed, with a mean error in a change of 0.70 eV, against a bar of 0.35 and 1.42 for predicting no change", "least_change_taken_as_resolved": "0.95 eV"}}}, "known_limit": "Our DFT code often warns that a k-mesh, which is shifted off Γ, lacks the crystal's symmetry. For 107 bulk crystals with that warning, the HSE06 gaps were within 0.1 eV of VASP's. Its effect on the slabs is untested.", "warnings": ["Nothing tests how far the two crystals would react in time, or whether this interface could be grown. Other faces, endings or oxygen contents can give very different values."], "caution": "Some of these results are doubtful; see the notes after them.", "substrate": {"formula": "Li3Sb", "space_group": "Fm-3m", "lattice_lengths_A": [6.526, 6.526, 6.526], "face": "(110)", "cells_in_the_ending": 1, "outer_planes_before_relaxing": "Li₃Sb, Li₃Sb at 2.3 Å", "on_the_relaxed_bare_face": "each element's outermost atom lies at a depth of 0.0 Å for Li and 0.1 Å for Sb", "hse06_gap_eV": 1.03, "r2scan_rvv10_gap_without_spin_orbit_coupling_eV": 1.08, "spin_orbit_coupling_included": true, "bare_ionisation_energy_eV": 4.38, "bare_electron_affinity_eV": 3.35}, "film": {"formula": "GeSe", "space_group": "Pnma", "lattice_lengths_A": [10.904, 3.785, 4.571], "face": "(100)", "cells_in_the_ending": 1, "outer_planes_before_relaxing": "GeSe, GeSe at 2.6 Å", "on_the_relaxed_bare_face": "each element's outermost atom lies at a depth of 0.0 Å for Ge and 0.2 Å for Se", "note": "The lattice lengths are the unstrained crystal's, and the bare levels the strained film's.", "hse06_gap_eV": 1.33, "r2scan_rvv10_gap_without_spin_orbit_coupling_eV": 1.04, "spin_orbit_coupling_included": true, "bare_ionisation_energy_eV": 5.0, "bare_electron_affinity_eV": 3.67}, "fit": "5 cells of GeSe(100) on 3 of Li₃Sb(110), with [001] along [1-10], in 90.3 Å² and 220 atoms; the film is strained by +3.4% and +0.9% in the plane and −0.9% along its normal", "values": {"valence_offset_eV": -0.59, "conduction_offset_eV": -0.28, "work_of_separation_J_per_m2": 0.6, "shortest_distance_across_A": 2.6, "interface_dipole_eV": 0.03, "alignment": "staggered (type II), with the lower conduction edge in GeSe and the higher valence edge in Li₃Sb"}, "standard_errors": {}, "definitions": {"valence_offset_eV": "The film's valence edge less the substrate's.", "conduction_offset_eV": "The film's conduction edge less the substrate's.", "work_of_separation_J_per_m2": "The energy to part the interface into two relaxed slabs, with the film still strained.", "shortest_distance_across_A": "The shortest distance between an atom of the substrate and one of the film.", "interface_dipole_eV": "How far joining raises the film's levels against the substrate's, from where a common vacuum level puts them."}, "search": ["the learned potential PET-MAD, with D3's dispersion, relaxed 32 placings, and has a work of separation of 0.72 J/m² for this one", "Li₃Sb ends, before relaxing and in one cell of its face, in Li₃Sb, Li₃Sb at 2.3 Å", "GeSe ends, before relaxing and in one cell of its face, in GeSe, GeSe at 2.6 Å"], "other_endings": [], "bonding": "shortest distance across 2.60 Å (Se–Li, the film's atom first); contacts within 1.17 times their covalent radii and 0.7 Å of both atoms' shortest: Se–Li 7.7 per nm² at 2.60–2.73 Å, Ge–Sb 3.3 per nm² at 2.86–2.87 Å", "structure": {"cell_A": [[4.614, 0.0, 0.0], [0.0, 19.577, 0.0], [0.0, 0.0, 61.44]], "symbols": "Li Li Li Sb Li Li Li Sb Li Li Li Sb Li Li Li Sb Li Li Li Sb Li Li Li Sb Li Li Li Sb Li Li Li Sb Li Li Li Sb Li Li Li Sb Li Li Li Sb Li Li Li Sb Li Li Li Sb Li Li Li Sb Li Li Li Sb Li Li Li Sb Li Li Li Sb Li Li Li Sb Li Li Li Sb Li Li Li Sb Li Li Li Sb Li Li Li Sb Li Li Li Sb Li Li Li Sb Li Li Li Sb Li Li Li Sb Li Li Li Sb Li Li Li Sb Li Li Li Sb Li Li Li Sb Ge Se Se Ge Ge Se Se Ge Ge Se Se Ge Ge Se Se Ge Ge Se Se Ge Ge Se Se Ge Ge Se Se Ge Ge Se Se Ge Ge Se Se Ge Ge Se Se Ge Ge Se Se Ge Ge Se Se Ge Ge Se Se Ge Ge Se Se Ge Ge Se Se Ge Ge Se Se Ge Ge Se Se Ge Ge Se Se Ge Ge Se Se Ge Ge Se Se Ge Ge Se Se Ge Ge Se Se Ge Ge Se Se Ge Ge Se Se Ge Ge Se Se Ge", "substrate_atoms": 120, "positions_from_the_learned_potential_A": [[2.31, 3.26, 7.06], [0.01, 5.12, 6.74], [0.01, 1.41, 6.73], [2.31, 0.0, 6.8], [4.61, 19.58, 9.08], [2.31, 1.57, 9.1], [2.31, 4.96, 9.09], [0.0, 3.26, 8.97], [2.31, 3.26, 11.36], [0.0, 4.89, 11.36], [0.0, 1.63, 11.36], [2.31, 0.0, 11.36], [0.0, 0.0, 13.67], [2.31, 1.63, 13.67], [2.31, 4.89, 13.67], [0.0, 3.26, 13.67], [2.31, 3.26, 15.97], [0.0, 4.89, 15.97], [0.0, 1.63, 15.97], [2.31, 0.0, 15.97], [0.0, 0.0, 18.28], [2.31, 1.63, 18.28], [2.31, 4.89, 18.28], [0.0, 3.26, 18.28], [2.31, 3.26, 20.59], [0.0, 4.89, 20.59], [0.0, 1.63, 20.59], [2.31, 0.0, 20.59], [0.0, 0.0, 22.9], [2.31, 1.63, 22.9], [2.31, 4.89, 22.9], [0.0, 3.26, 22.9], [2.3, 3.22, 25.34], [4.6, 4.92, 25.09], [4.61, 1.64, 25.1], [2.3, 0.04, 25.34], [4.58, 0.12, 27.31], [2.35, 1.98, 28.05], [2.3, 4.91, 27.55], [4.6, 3.33, 27.25], [2.31, 9.79, 7.06], [0.01, 11.65, 6.74], [0.01, 7.93, 6.73], [2.31, 6.53, 6.8], [4.61, 6.53, 9.08], [2.31, 8.1, 9.1], [2.31, 11.48, 9.09], [0.0, 9.79, 8.97], [2.31, 9.79, 11.36], [0.0, 11.42, 11.36], [0.0, 8.16, 11.36], [2.31, 6.53, 11.36], [0.0, 6.53, 13.67], [2.31, 8.16, 13.67], [2.31, 11.42, 13.67], [0.0, 9.79, 13.67], [2.31, 9.79, 15.97], [0.0, 11.42, 15.97], [0.0, 8.16, 15.97], [2.31, 6.53, 15.97], [0.0, 6.53, 18.28], [2.31, 8.16, 18.28], [2.31, 11.42, 18.28], [0.0, 9.79, 18.28], [2.31, 9.79, 20.59], [0.0, 11.42, 20.59], [0.0, 8.16, 20.59], [2.31, 6.53, 20.59], [0.0, 6.53, 22.9], [2.31, 8.16, 22.9], [2.31, 11.42, 22.9], [0.0, 9.79, 22.9], [2.3, 9.84, 25.35], [4.61, 11.42, 25.1], [4.6, 8.13, 25.09], [2.3, 6.53, 25.16], [0.13, 6.52, 27.35], [2.3, 8.14, 27.54], [2.36, 11.05, 28.08], [4.61, 9.73, 27.25], [2.31, 16.31, 7.06], [0.01, 18.17, 6.74], [0.01, 14.46, 6.73], [2.31, 13.06, 6.8], [4.61, 13.05, 9.08], [2.31, 14.62, 9.1], [2.31, 18.01, 9.09], [0.0, 16.32, 8.97], [2.31, 16.31, 11.36], [0.0, 17.95, 11.36], [0.0, 14.68, 11.36], [2.31, 13.05, 11.36], [0.0, 13.05, 13.67], [2.31, 14.68, 13.67], [2.31, 17.95, 13.67], [0.0, 16.31, 13.67], [2.31, 16.31, 15.97], [0.0, 17.95, 15.97], [0.0, 14.68, 15.97], [2.31, 13.05, 15.97], [0.0, 13.05, 18.28], [2.31, 14.68, 18.28], [2.31, 17.95, 18.28], [0.0, 16.31, 18.28], [2.31, 16.31, 20.59], [0.0, 17.95, 20.59], [0.0, 14.68, 20.59], [2.31, 13.05, 20.59], [0.0, 13.05, 22.9], [2.31, 14.68, 22.9], [2.31, 17.95, 22.9], [0.0, 16.31, 22.9], [2.28, 16.29, 25.34], [4.61, 17.99, 25.14], [4.61, 14.64, 25.14], [2.3, 13.01, 25.34], [4.58, 12.91, 27.32], [2.26, 14.81, 27.77], [2.26, 17.81, 27.76], [4.56, 16.31, 27.25], [2.18, 2.6, 54.71], [3.87, 0.65, 54.49], [1.57, 2.61, 52.26], [4.5, 0.65, 52.03], [3.39, 2.61, 49.26], [1.72, 0.65, 48.98], [4.02, 2.61, 46.79], [1.08, 0.66, 46.51], [2.2, 2.59, 43.86], [3.87, 0.64, 43.57], [1.57, 2.6, 41.38], [4.51, 0.64, 41.1], [3.39, 2.61, 38.46], [1.72, 0.65, 38.17], [4.02, 2.61, 35.98], [1.08, 0.66, 35.7], [2.43, 2.74, 33.03], [4.06, 0.65, 32.67], [1.74, 2.63, 30.48], [0.06, 0.68, 30.27], [2.18, 6.52, 54.71], [3.87, 4.56, 54.49], [1.57, 6.52, 52.26], [4.5, 4.56, 52.03], [3.39, 6.53, 49.26], [1.72, 4.56, 48.98], [4.02, 6.52, 46.79], [1.08, 4.57, 46.51], [2.2, 6.51, 43.86], [3.87, 4.56, 43.57], [1.57, 6.52, 41.38], [4.51, 4.55, 41.1], [3.39, 6.53, 38.46], [1.72, 4.56, 38.17], [4.02, 6.52, 35.98], [1.08, 4.57, 35.7], [2.64, 6.53, 33.61], [4.07, 4.62, 32.77], [1.74, 6.53, 29.47], [0.02, 4.51, 29.86], [2.18, 10.43, 54.71], [3.87, 8.48, 54.49], [1.57, 10.44, 52.26], [4.5, 8.48, 52.03], [3.39, 10.44, 49.26], [1.72, 8.48, 48.98], [4.02, 10.44, 46.79], [1.08, 8.49, 46.51], [2.2, 10.42, 43.86], [3.87, 8.48, 43.57], [1.57, 10.43, 41.38], [4.51, 8.47, 41.1], [3.39, 10.44, 38.46], [1.72, 8.48, 38.17], [4.02, 10.44, 35.98], [1.08, 8.49, 35.7], [2.44, 10.32, 33.04], [4.07, 8.43, 32.77], [1.73, 10.42, 30.49], [0.02, 8.54, 29.87], [2.18, 14.35, 54.71], [3.87, 12.39, 54.49], [1.57, 14.35, 52.26], [4.5, 12.4, 52.03], [3.39, 14.36, 49.26], [1.72, 12.39, 48.98], [4.02, 14.35, 46.79], [1.08, 12.4, 46.51], [2.2, 14.34, 43.86], [3.87, 12.39, 43.57], [1.57, 14.35, 41.38], [4.51, 12.38, 41.1], [3.39, 14.36, 38.46], [1.72, 12.39, 38.17], [4.02, 14.35, 35.98], [1.08, 12.4, 35.7], [2.38, 14.4, 32.93], [4.06, 12.41, 32.68], [1.76, 14.34, 30.32], [0.06, 12.37, 30.27], [2.18, 18.27, 54.71], [3.87, 16.31, 54.49], [1.57, 18.27, 52.26], [4.5, 16.31, 52.03], [3.39, 18.27, 49.26], [1.72, 16.31, 48.98], [4.02, 18.27, 46.79], [1.08, 16.32, 46.51], [2.2, 18.26, 43.86], [3.87, 16.31, 43.57], [1.57, 18.26, 41.38], [4.51, 16.3, 41.1], [3.39, 18.27, 38.46], [1.72, 16.31, 38.17], [4.02, 18.27, 35.98], [1.08, 16.32, 35.7], [2.38, 18.24, 32.92], [4.02, 16.32, 32.86], [1.76, 18.29, 30.32], [0.01, 16.32, 30.1]], "relaxed_positions_A": [[2.31, 3.26, 7.06], [0.01, 5.12, 6.74], [0.01, 1.41, 6.73], [2.31, 0.0, 6.8], [4.61, 19.58, 9.08], [2.31, 1.57, 9.1], [2.31, 4.96, 9.09], [0.0, 3.26, 8.97], [2.31, 3.26, 11.36], [0.0, 4.89, 11.36], [0.0, 1.63, 11.36], [2.31, 0.0, 11.36], [0.0, 0.0, 13.67], [2.31, 1.63, 13.67], [2.31, 4.89, 13.67], [0.0, 3.26, 13.67], [2.31, 3.26, 15.97], [0.0, 4.89, 15.97], [0.0, 1.63, 15.97], [2.31, 0.0, 15.97], [0.0, 0.0, 18.28], [2.31, 1.63, 18.28], [2.31, 4.89, 18.28], [0.0, 3.26, 18.28], [2.31, 3.26, 20.59], [0.0, 4.89, 20.59], [0.0, 1.63, 20.59], [2.31, 0.0, 20.59], [0.0, 0.0, 22.9], [2.31, 1.63, 22.9], [2.31, 4.89, 22.9], [0.0, 3.26, 22.9], [2.28, 3.24, 25.34], [4.59, 4.92, 25.1], [4.6, 1.65, 25.11], [2.29, 0.03, 25.37], [4.57, 0.12, 27.31], [2.33, 1.96, 28.01], [2.3, 4.91, 27.56], [4.6, 3.31, 27.3], [2.31, 9.79, 7.06], [0.01, 11.65, 6.74], [0.01, 7.93, 6.73], [2.31, 6.53, 6.8], [4.61, 6.53, 9.08], [2.31, 8.1, 9.1], [2.31, 11.48, 9.09], [0.0, 9.79, 8.97], [2.31, 9.79, 11.36], [0.0, 11.42, 11.36], [0.0, 8.16, 11.36], [2.31, 6.53, 11.36], [0.0, 6.53, 13.67], [2.31, 8.16, 13.67], [2.31, 11.42, 13.67], [0.0, 9.79, 13.67], [2.31, 9.79, 15.97], [0.0, 11.42, 15.97], [0.0, 8.16, 15.97], [2.31, 6.53, 15.97], [0.0, 6.53, 18.28], [2.31, 8.16, 18.28], [2.31, 11.42, 18.28], [0.0, 9.79, 18.28], [2.31, 9.79, 20.59], [0.0, 11.42, 20.59], [0.0, 8.16, 20.59], [2.31, 6.53, 20.59], [0.0, 6.53, 22.9], [2.31, 8.16, 22.9], [2.31, 11.42, 22.9], [0.0, 9.79, 22.9], [2.28, 9.81, 25.34], [4.6, 11.4, 25.11], [4.59, 8.13, 25.11], [2.29, 6.53, 25.18], [0.12, 6.52, 27.36], [2.3, 8.14, 27.56], [2.33, 11.08, 28.02], [4.6, 9.74, 27.31], [2.31, 16.31, 7.06], [0.01, 18.17, 6.74], [0.01, 14.46, 6.73], [2.31, 13.06, 6.8], [4.61, 13.05, 9.08], [2.31, 14.62, 9.1], [2.31, 18.01, 9.09], [0.0, 16.32, 8.97], [2.31, 16.31, 11.36], [0.0, 17.95, 11.36], [0.0, 14.68, 11.36], [2.31, 13.05, 11.36], [0.0, 13.05, 13.67], [2.31, 14.68, 13.67], [2.31, 17.95, 13.67], [0.0, 16.31, 13.67], [2.31, 16.31, 15.97], [0.0, 17.95, 15.97], [0.0, 14.68, 15.97], [2.31, 13.05, 15.97], [0.0, 13.05, 18.28], [2.31, 14.68, 18.28], [2.31, 17.95, 18.28], [0.0, 16.31, 18.28], [2.31, 16.31, 20.59], [0.0, 17.95, 20.59], [0.0, 14.68, 20.59], [2.31, 13.05, 20.59], [0.0, 13.05, 22.9], [2.31, 14.68, 22.9], [2.31, 17.95, 22.9], [0.0, 16.31, 22.9], [2.27, 16.31, 25.35], [4.6, 17.97, 25.16], [4.6, 14.66, 25.16], [2.29, 13.02, 25.37], [4.57, 12.93, 27.31], [2.26, 14.82, 27.78], [2.26, 17.81, 27.78], [4.56, 16.31, 27.32], [2.25, 2.61, 54.72], [3.95, 0.65, 54.5], [1.65, 2.61, 52.27], [4.58, 0.65, 52.04], [3.46, 2.61, 49.27], [1.79, 0.65, 48.99], [4.1, 2.61, 46.8], [1.15, 0.66, 46.52], [2.28, 2.6, 43.87], [3.95, 0.65, 43.58], [1.64, 2.61, 41.39], [4.59, 0.64, 41.11], [3.46, 2.61, 38.47], [1.79, 0.65, 38.18], [4.1, 2.61, 35.99], [1.15, 0.66, 35.71], [2.43, 2.72, 33.06], [4.08, 0.66, 32.72], [1.76, 2.61, 30.52], [0.09, 0.67, 30.29], [2.25, 6.52, 54.72], [3.95, 4.56, 54.5], [1.65, 6.52, 52.27], [4.58, 4.57, 52.04], [3.46, 6.53, 49.27], [1.79, 4.56, 48.99], [4.1, 6.52, 46.8], [1.15, 4.58, 46.52], [2.28, 6.51, 43.87], [3.95, 4.56, 43.58], [1.64, 6.52, 41.39], [4.59, 4.56, 41.11], [3.46, 6.53, 38.47], [1.79, 4.56, 38.18], [4.1, 6.52, 35.99], [1.15, 4.58, 35.71], [2.67, 6.53, 33.61], [4.08, 4.62, 32.82], [1.78, 6.53, 29.52], [0.05, 4.51, 29.91], [2.25, 10.44, 54.72], [3.95, 8.48, 54.5], [1.65, 10.44, 52.27], [4.58, 8.48, 52.04], [3.46, 10.44, 49.27], [1.79, 8.48, 48.99], [4.1, 10.44, 46.8], [1.15, 8.49, 46.52], [2.28, 10.43, 43.87], [3.95, 8.48, 43.58], [1.64, 10.44, 41.39], [4.59, 8.47, 41.11], [3.46, 10.44, 38.47], [1.79, 8.48, 38.18], [4.1, 10.44, 35.99], [1.15, 8.49, 35.71], [2.43, 10.33, 33.06], [4.08, 8.43, 32.82], [1.76, 10.43, 30.52], [0.05, 8.53, 29.91], [2.25, 14.35, 54.72], [3.95, 12.4, 54.5], [1.65, 14.35, 52.27], [4.58, 12.4, 52.04], [3.46, 14.36, 49.27], [1.79, 12.39, 48.99], [4.1, 14.36, 46.8], [1.15, 12.41, 46.52], [2.28, 14.34, 43.87], [3.95, 12.39, 43.58], [1.64, 14.35, 41.39], [4.59, 12.39, 41.11], [3.46, 14.36, 38.47], [1.79, 12.39, 38.18], [4.1, 14.36, 35.99], [1.15, 12.41, 35.71], [2.4, 14.39, 32.96], [4.08, 12.39, 32.72], [1.79, 14.35, 30.39], [0.09, 12.38, 30.3], [2.25, 18.27, 54.72], [3.95, 16.31, 54.5], [1.65, 18.27, 52.27], [4.58, 16.31, 52.04], [3.46, 18.27, 49.27], [1.79, 16.31, 48.99], [4.1, 18.27, 46.8], [1.15, 16.32, 46.52], [2.28, 18.26, 43.87], [3.95, 16.31, 43.58], [1.64, 18.27, 41.39], [4.59, 16.3, 41.11], [3.46, 18.27, 38.47], [1.79, 16.31, 38.18], [4.1, 18.27, 35.99], [1.15, 16.32, 35.71], [2.4, 18.23, 32.96], [4.05, 16.31, 32.92], [1.79, 18.28, 30.39], [0.03, 16.31, 30.18]], "largest_force_eV_per_A": 0.038}, "notes_on_the_results": {"warnings": ["The calculated cell of GeSe differs in shape from its measured one by over 5%, so the fit and the strains may not be the real crystal's."]}, "run_times": ["structure search with the learned potential PET-MAD and D3 (220 atoms): 223 s on 16 vCPUs (Intel Xeon).", "r²SCAN+rVV10 potentials and edges of a bulk crystal in our DFT code, 2 runs (4 to 8 atoms): 6 to 7 s each on 16 vCPUs (AMD EPYC).", "HSE06 band edges of a bulk crystal in our DFT code, 2 runs (4 to 8 atoms): 6 to 10 s each on 16 vCPUs (AMD EPYC).", "r²SCAN+rVV10 relaxation of a slab in our DFT code, 3 runs (100 to 220 atoms): 82 to 1,296 s each on 16 vCPUs (AMD EPYC, Intel Xeon).", "r²SCAN+rVV10 single point of a slab in our DFT code (220 atoms): 243 s on 60 vCPUs (AMD EPYC).", "r²SCAN+rVV10 single point of a slab in our DFT code, 2 runs (100 to 120 atoms): 67 to 190 s each on 16 vCPUs (AMD EPYC)."]}